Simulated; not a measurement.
{"formula": "Rb4Cl3F", "space_group": "Cmmm", "property": "Bader charges", "method": {"name": "r²SCAN+rVV10, with Bader's analysis of the density", "program": "our DFT code", "known_error": "In our tests on over 100 crystals, our DFT code's and VASP's mean charges of an element differed by 0.01 e in the median, and by about 0.3 e at most, in perchlorates, where our DFT code's match a calculation with all the electrons."}, "notes": ["A Bader charge is not an oxidation state: in a salt it's usually smaller, and in an alloy it also counts how the atoms share the space.", "Our own script averages the atoms' charges, and gives any maximum of the density on a bond between two like atoms of a non-metal or metalloid to those atoms.", "The remaining notes are on the crystal's structure and ground state.", "The gap of a halide in r²SCAN+rVV10 is typically 25 to 35% too narrow, by our tests."], "structure": {"cell": {"a": 8.96, "b": 12.643, "c": 4.473}, "sites": [["Rb", "4g", 0.2257, 0, 0], ["Rb", "4j", 0, 0.2327, 0.5], ["Cl", "2c", 0.5, 0, 0.5], ["Cl", "4e", 0.25, 0.25, 0], ["F", "2d", 0, 0, 0.5]], "relaxed_in": "r²SCAN+rVV10", "starting_structure": "a calculated one from the Alexandria database"}, "values": {"mean_charges_e": {"Rb": 0.86, "Cl": -0.84, "F": -0.89}, "mean_basin_volumes_Å3": {"Rb": 28.4, "Cl": 38.3, "F": 22.2}}, "ground_state": {"method": "r²SCAN+rVV10", "program": "our DFT code", "energy_above_hull_meV_per_atom": 46, "magnetic_order": "none"}, "run_times": {"this_property": ["Our DFT code, r²SCAN+rVV10 single point with Bader charges (8 atoms, 144 k-points): 25 s on 4 vCPUs (Intel Xeon)."]}}